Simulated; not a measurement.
{"material": "amorphous SiO₂/largely crystalline HfO₂ with an oxide layer of 75% Mg and 25% W", "family": "dipole layers between amorphous silica and largely crystalline hafnia", "design": {"dopant": "Mg", "codopant": "W", "share": 25}, "added_cations_1e14_per_cm2": {"Mg": 5.44, "W": 1.81}, "method": "Learned potentials made this structure. NEP89 quenched the two films, and PET-MAD relaxed them, and then, with every mass set to 25 u, melted the middle of the stack at 5000 K, held it at 3200 K for 4.5 ps, cooled it to 1400 K in 9 ps and then to 100 K, and relaxed it. r²SCAN at 500 eV (PAW, Γ point, dipole correction) then relaxed it for up to 12 steps, towards 0.12 eV/Å. Atoms tagged 0 stayed where the potentials put them, and those tagged 2 moved as one body. The undoped stacks' and crystalline oxides' values were calculated beforehand in the DFT code, with the same PAW files. A threshold shift is the vacuum step of a blank, which is the same stack with a layer of HfO₂, less this stack's.", "check_against_measurements": "This method missed its check: for six elements, differences between mean shifts were 0.32 V off, where 0.25 was allowed and predicting no change gives 0.44. That supports a large change's direction, and not its size. The other quantities are unchecked. No measured shift was compared for W.", "limits": "There is no silicon channel, gate metal or fixed charge, and the layer was put at the interface by hand. The potentials have no explicit long-range electrostatics. PET-MAD's energies favour large dipoles more than r²SCAN's do, so it probably exaggerates differences between layers. The slab's free faces can set its gap. The melt's height is fixed by an assumed volume for each oxide, which the added thickness mostly repeats.", "note": "This is one small glass. Its step scatters from glass to glass by 0.6 to 1.2 V, depending on the layer, so only the mean of many is a prediction. A state's shares are as the DFT code divides it among the atoms, and another division would give other shares.", "zero_of_the_shifts": "The blank only adds HfO₂ to HfO₂, which should shift nothing, yet its vacuum step lies 0.26 ± 0.05 V from that of the stack with no layer, for an unknown cause. So the zero of these shifts is unsure by about that much, and those from the blank were mostly more negative than the measured ones. This layer's mean shift is negative from the blank and positive from the stack with no layer, so the calculation doesn't show which way it moves a threshold.", "threshold_shift_of_all_cells_V": {"mean": -0.252, "standard_error": 0.067, "cells": 127, "mean_from_the_stack_with_no_layer": 0.016}, "r2SCAN": {"vacuum_step_hafnia_less_silica_eV": -1.06, "slab_gap_eV": 2.869, "highest_filled_state_shares": {"Si": 0.03, "O": 0.94, "Hf": 0.01, "Mg": 0.02, "W": 0.01}, "lowest_empty_state_shares": {"Si": 0.0, "O": 0.38, "Hf": 0.06, "Mg": 0.01, "W": 0.56}, "threshold_shift_V": -0.792, "largest_force_left_eV_per_angstrom": 0.073, "dopants": {"Mg": {"effective_coordination_number": 3.87, "oxygen_bond_angstrom": 2.008, "share_of_its_oxygens_on_Si": 0.32, "share_of_its_oxygens_on_Hf": 0.63}, "W": {"effective_coordination_number": 5.11, "oxygen_bond_angstrom": 1.882, "share_of_its_oxygens_on_Si": 0.0, "share_of_its_oxygens_on_Hf": 0.82}}, "Si_O_Si_bridges": 45, "oxygens_on_one_Si": 6, "O_O_bonds": 0}, "structure_from_the_learned_potentials": {"cell_angstrom": [10.5, 10.5, 29.0], "elements": "Si Si Si O O O O O Si O O O O O O O O O Si O Si O O O Si O O O O O Si O Si O O Si Si O Si Si Si O O O Si O O O Si O O Si O Si Si O O O O O O O O Si O O O Si Si O Si Si Hf O O Hf Hf O Hf O O O O O O Hf O Hf O Hf Hf O O Hf Hf O O O O Hf O O Hf O O O O Hf Hf Hf O Hf O O O O O Hf O O O O O Hf O Hf Hf O Hf O O O Hf O Hf O O O O O Hf O O O O Mg O O W Mg O O Mg O O W Mg O O O O O Mg Mg", "tags": "10100011001001011011010010101011010110001111011001101101000110010101100012212221222112122222121212221112112111221111212111212122111122222121112111111111111111111111", "positions_angstrom": [[5.949, 7.792, 13.083], [5.356, 6.507, 6.027], [5.517, 1.623, 9.361], [4.18, 5.397, 5.866], [1.628, 4.806, 5.795], [1.114, 8.47, 7.961], [4.856, 2.45, 10.569], [3.0, 2.514, 12.499], [8.049, 5.33, 6.239], [6.78, 2.412, 8.692], [0.601, 1.621, 12.886], [6.089, 2.103, 6.175], [2.906, 4.525, 8.09], [5.354, 1.493, 13.069], [0.042, 10.028, 6.162], [8.764, 2.803, 13.38], [5.543, 6.541, 12.134], [6.75, 5.894, 5.434], [2.943, 5.586, 9.298], [7.19, 7.584, 14.007], [1.043, 8.726, 6.369], [5.506, 8.134, 9.892], [2.514, 9.02, 5.81], [9.442, 9.755, 8.495], [0.416, 0.982, 9.766], [4.476, 9.098, 7.713], [4.471, 8.25, 13.668], [7.927, 3.803, 6.747], [1.998, 8.212, 12.607], [8.487, 1.21, 6.944], [0.32, 5.205, 10.944], [1.765, 1.683, 10.362], [0.017, 8.71, 9.119], [0.319, 6.223, 12.212], [3.513, 2.834, 6.153], [1.572, 2.427, 11.781], [9.419, 1.636, 12.413], [0.571, 7.324, 5.709], [4.574, 1.642, 6.526], [4.758, 7.742, 8.547], [4.612, 2.58, 12.165], [9.739, 1.666, 10.727], [5.967, 0.217, 10.044], [6.344, 9.116, 12.112], [0.358, 5.767, 6.148], [0.788, 3.808, 11.586], [0.658, 9.856, 10.127], [5.62, 6.753, 7.61], [9.351, 6.058, 8.673], [1.524, 5.732, 10.011], [9.467, 5.062, 10.001], [4.083, 9.208, 6.132], [4.072, 5.192, 10.389], [1.655, 6.694, 13.042], [9.804, 0.37, 7.366], [9.665, 7.433, 9.512], [4.896, 7.964, 5.408], [0.142, 5.61, 7.768], [4.504, 1.344, 8.131], [8.674, 0.286, 12.651], [2.974, 5.79, 12.686], [0.369, 1.413, 8.071], [4.37, 0.25, 5.709], [4.384, 5.442, 11.962], [9.456, 5.36, 5.412], [3.903, 9.624, 11.448], [3.315, 7.041, 8.714], [3.3, 9.123, 12.905], [5.39, 9.444, 10.826], [8.207, 6.273, 7.559], [3.06, 4.377, 6.467], [7.349, 2.369, 7.156], [6.263, 2.207, 17.921], [9.866, 5.124, 23.536], [6.369, 7.931, 23.591], [8.098, 10.264, 19.444], [1.119, 9.082, 23.16], [9.868, 10.374, 23.537], [8.116, 3.831, 23.165], [6.44, 3.748, 19.382], [1.118, 7.612, 21.77], [1.116, 5.088, 21.578], [2.866, 5.124, 23.531], [2.855, 3.723, 19.344], [6.779, 2.195, 15.994], [2.868, 1.248, 22.061], [2.816, 4.479, 16.06], [8.12, 9.081, 23.164], [6.364, 2.681, 23.592], [6.367, 1.245, 22.067], [1.117, 3.832, 23.159], [8.115, 2.36, 21.778], [6.393, 1.079, 19.914], [2.868, 6.498, 22.061], [8.14, 4.927, 19.35], [4.626, 10.337, 21.579], [1.272, 8.801, 18.321], [2.868, 7.934, 23.587], [4.623, 5.088, 21.58], [4.618, 3.832, 23.162], [1.054, 1.418, 18.05], [0.903, 3.819, 17.606], [9.93, 7.754, 18.506], [8.118, 7.611, 21.775], [8.66, 10.02, 15.364], [8.311, 1.441, 18.173], [8.117, 5.085, 21.581], [4.739, 10.367, 19.426], [6.126, 7.556, 18.438], [1.028, 10.393, 19.489], [4.62, 7.612, 21.773], [9.865, 1.246, 22.064], [2.807, 6.248, 19.888], [4.334, 8.68, 18.456], [9.966, 6.238, 19.92], [6.288, 6.186, 19.93], [8.117, 10.336, 21.582], [0.929, 5.289, 16.039], [6.367, 5.122, 23.539], [6.467, 10.463, 17.618], [1.013, 6.362, 17.744], [5.964, 10.2, 14.935], [1.116, 10.337, 21.577], [8.197, 3.461, 15.319], [9.871, 7.934, 23.588], [2.861, 2.757, 17.348], [4.621, 9.082, 23.162], [1.115, 2.361, 21.77], [1.186, 4.93, 19.435], [9.915, 3.684, 19.567], [6.666, 7.861, 16.45], [8.46, 3.817, 17.604], [6.369, 6.496, 22.065], [4.618, 2.362, 21.772], [9.867, 6.497, 22.063], [6.368, 10.372, 23.54], [2.869, 10.374, 23.53], [4.767, 3.646, 17.543], [2.866, 2.684, 23.585], [9.486, 5.18, 15.466], [4.626, 4.817, 19.371], [2.868, 0.53, 19.983], [9.868, 2.684, 23.589], [8.132, 6.548, 18.135], [1.394, 6.588, 14.621], [4.378, 0.882, 14.731], [9.8, 9.064, 19.956], [6.699, 4.848, 15.415], [9.88, 2.421, 18.058], [4.84, 4.972, 16.122], [2.868, 1.719, 15.679], [4.64, 6.19, 17.831], [6.906, 0.246, 13.224], [9.86, 2.308, 16.209], [2.901, 10.338, 13.856], [7.182, 9.611, 16.151], [7.797, 6.425, 15.412], [8.592, 9.107, 17.765], [4.384, 1.321, 18.041], [6.52, 8.983, 19.773], [9.883, 1.093, 19.89], [5.006, 4.09, 12.598], [1.518, 1.013, 14.527], [2.807, 7.481, 18.32]]}, "structure_after_r2SCAN": {"cell_angstrom": [10.5, 10.5, 29.0], "elements": "Si Si Si O O O O O Si O O O O O O O O O Si O Si O O O Si O O O O O Si O Si O O Si Si O Si Si Si O O O Si O O O Si O O Si O Si Si O O O O O O O O Si O O O Si Si O Si Si Hf O O Hf Hf O Hf O O O O O O Hf O Hf O Hf Hf O O Hf Hf O O O O Hf O O Hf O O O O Hf Hf Hf O Hf O O O O O Hf O O O O O Hf O Hf Hf O Hf O O O Hf O Hf O O O O O Hf O O O O Mg O O W Mg O O Mg O O W Mg O O O O O Mg Mg", "tags": "10100011001001011011010010101011010110001111011001101101000110010101100012212221222112122222121212221112112111221111212111212122111122222121112111111111111111111111", "positions_angstrom": [[6.012, 7.745, 12.975], [5.356, 6.507, 6.027], [5.539, 1.591, 9.347], [4.18, 5.397, 5.866], [1.628, 4.806, 5.795], [1.114, 8.47, 7.961], [4.896, 2.366, 10.588], [3.065, 2.466, 12.49], [8.049, 5.33, 6.239], [6.78, 2.412, 8.692], [0.691, 1.483, 12.79], [6.089, 2.103, 6.175], [2.906, 4.525, 8.09], [5.39, 1.362, 13.069], [0.042, 10.028, 6.162], [8.924, 2.71, 13.198], [5.567, 6.475, 12.072], [6.75, 5.894, 5.434], [2.964, 5.577, 9.298], [7.295, 7.464, 13.827], [1.043, 8.726, 6.369], [5.54, 8.1, 9.874], [2.514, 9.02, 5.81], [9.442, 9.755, 8.495], [0.507, 0.954, 9.714], [4.476, 9.098, 7.713], [4.541, 8.236, 13.571], [7.927, 3.803, 6.747], [2.122, 8.012, 12.36], [8.487, 1.21, 6.944], [0.355, 5.123, 10.931], [1.869, 1.624, 10.309], [0.017, 8.71, 9.119], [0.364, 6.085, 12.249], [3.513, 2.834, 6.153], [1.661, 2.342, 11.741], [9.541, 1.511, 12.275], [0.571, 7.324, 5.709], [4.574, 1.642, 6.526], [4.758, 7.742, 8.547], [4.67, 2.487, 12.186], [9.816, 1.634, 10.624], [6.038, 0.175, 9.964], [6.411, 9.086, 12.046], [0.358, 5.767, 6.148], [0.858, 3.713, 11.52], [0.703, 9.836, 10.106], [5.62, 6.753, 7.61], [9.351, 6.058, 8.673], [1.552, 5.716, 10.025], [9.493, 5.045, 9.993], [4.083, 9.208, 6.132], [4.125, 5.129, 10.336], [1.758, 6.565, 12.976], [9.804, 0.37, 7.366], [9.664, 7.432, 9.505], [4.896, 7.964, 5.408], [0.142, 5.61, 7.768], [4.504, 1.344, 8.131], [8.742, 0.192, 12.496], [3.036, 5.599, 12.644], [0.369, 1.413, 8.071], [4.37, 0.25, 5.709], [4.453, 5.33, 11.912], [9.456, 5.36, 5.412], [3.96, 9.623, 11.381], [3.315, 7.041, 8.714], [3.308, 9.018, 12.774], [5.451, 9.43, 10.775], [8.207, 6.273, 7.559], [3.06, 4.377, 6.467], [7.349, 2.369, 7.156], [6.674, 1.849, 17.664], [10.334, 4.736, 23.282], [6.837, 7.543, 23.337], [8.546, 9.926, 19.168], [1.588, 8.694, 22.906], [10.336, 9.986, 23.283], [8.585, 3.443, 22.911], [6.93, 3.404, 19.073], [1.586, 7.224, 21.516], [1.584, 4.699, 21.324], [3.335, 4.736, 23.277], [3.317, 3.392, 19.122], [7.285, 1.904, 15.79], [3.336, 0.86, 21.807], [3.249, 4.252, 15.822], [8.588, 8.693, 22.91], [6.833, 2.293, 23.338], [6.835, 0.857, 21.813], [1.585, 3.444, 22.906], [8.583, 1.972, 21.524], [6.838, 0.73, 19.662], [3.337, 6.11, 21.808], [8.625, 4.588, 19.109], [5.094, 9.949, 21.325], [1.738, 8.48, 18.059], [3.337, 7.546, 23.333], [5.091, 4.7, 21.326], [5.086, 3.444, 22.908], [1.525, 1.109, 17.854], [1.351, 3.51, 17.374], [10.374, 7.433, 18.244], [8.586, 7.223, 21.522], [8.974, 9.715, 15.03], [8.76, 1.174, 17.935], [8.585, 4.696, 21.327], [5.193, 10.011, 19.159], [6.593, 7.19, 18.221], [1.498, 10.035, 19.241], [5.088, 7.224, 21.519], [10.334, 0.858, 21.81], [3.275, 5.908, 19.637], [4.796, 8.332, 18.204], [10.434, 5.88, 19.666], [6.743, 5.811, 19.697], [8.585, 9.947, 21.328], [1.366, 5.02, 15.822], [6.835, 4.734, 23.285], [6.939, 10.142, 17.426], [1.462, 6.043, 17.537], [6.206, 9.971, 14.864], [1.584, 9.949, 21.324], [8.622, 3.252, 15.156], [10.339, 7.545, 23.334], [3.29, 2.477, 17.131], [5.089, 8.694, 22.908], [1.584, 1.973, 21.516], [1.649, 4.606, 19.199], [10.398, 3.301, 19.356], [7.138, 7.531, 16.252], [9.056, 3.55, 17.346], [6.837, 6.107, 21.811], [5.086, 1.974, 21.518], [10.335, 6.108, 21.809], [6.836, 9.984, 23.286], [3.337, 9.986, 23.276], [5.205, 3.308, 17.279], [3.334, 2.296, 23.332], [9.928, 4.934, 15.198], [5.096, 4.464, 19.123], [3.334, 0.169, 19.73], [10.336, 2.295, 23.335], [8.58, 6.244, 17.961], [1.633, 6.552, 14.576], [4.424, 0.459, 14.608], [10.249, 8.707, 19.697], [7.138, 4.608, 15.208], [10.361, 2.076, 17.834], [5.268, 4.675, 15.886], [3.05, 1.479, 15.504], [5.107, 5.844, 17.603], [7.023, 0.23, 13.181], [10.404, 1.922, 15.92], [2.796, 10.145, 13.767], [7.554, 9.293, 15.901], [8.193, 6.196, 14.991], [9.079, 8.821, 17.461], [4.798, 0.957, 17.746], [6.996, 8.628, 19.526], [10.336, 0.725, 19.617], [5.114, 4.002, 12.569], [1.424, 0.886, 14.603], [3.268, 7.145, 18.052]]}, "run_times": ["melt and quench of 2 cells with the learned potential PET-MAD, 64 runs (164 atoms): 1,999 to 5,488 s each on 4 vCPUs (AMD EPYC, Intel Xeon).", "r²SCAN relaxation, 128 runs (164 atoms): 104 to 896 s each on 16 vCPUs (AMD EPYC, Intel Xeon).", "HSE06 single point, 4 runs (164 atoms): 408 to 715 s each on 16 vCPUs (AMD EPYC, Intel Xeon)."]}